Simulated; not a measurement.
{"formula": "Cd2(HF2)(PF6)F2", "space_group": "P-1", "property": "band gap", "method": {"name": "HSE06, without phonons or spin–orbit coupling, but for the values that name the coupling", "program": "dft"}, "notes": ["HSE06's band edges were sought on its k-mesh, at points where the ground state's bands lie at or near their edges, and where its own levels pointed to a narrower gap. So a place that symmetry doesn't fix is usually taken from those bands, and is only rough.", "Coordinates of k are in the reciprocal axes of the conventional cell."], "structure": {"cell": {"a": 4.331, "b": 5.063, "c": 7.51, "alpha": 83.59, "beta": 86.14, "gamma": 71.07}, "sites": [["Cd", "2i", 0.3424, 0.3655, 0.349], ["P", "1a", 0, 0, 0], ["H", "1b", 0, 0, 0.5], ["F", "2i", 0.1679, 0.2094, 0.0669], ["F", "2i", 0.2139, 0.502, 0.6284], ["F", "2i", 0.2531, 0.9566, 0.435], ["F", "2i", 0.2357, 0.9649, 0.8221], ["F", "2i", 0.2665, 0.7328, 0.1044]], "relaxed_in": "r²SCAN", "starting_structure": "a calculated one from the Open Quantum Materials Database"}, "values": {"band_gap_eV": 6.32, "gap_type": "indirect, but nearly direct", "valence_top_at": "near k = (0.14, 0.11, −0.21)", "conduction_bottom_at": "Γ", "least_direct_gap_eV": 6.33, "least_direct_gap_at": "Γ", "band_gap_with_spin_orbit_eV": 6.32}, "ground_state": {"method": "r²SCAN", "program": "dft", "energy_above_hull_meV_per_atom": 22, "band_gap_eV": 4.84, "magnetic_order": "none"}, "notes_on_the_results": {"notes": ["At their nearest, the two edges' k-points lie 0.30 Å⁻¹ apart.", "Spin–orbit coupling doesn't change the gap in r²SCAN on this structure, and so is taken not to change HSE06's."], "on_the_method": {"known_error": "In our tests on 19 halides to which it gave over 6 eV, HSE06 was 2 eV narrower than the measured gap on average."}}, "run_times": {"this_property": ["HSE06 single point with band energies (14 atoms, 40 k-points, bands at 6 k-points): 21 s on 16 vCPUs (Intel Xeon).", "r²SCAN+SOC single point with band energies (14 atoms, 80 k-points, with a search for the band edges over many further k-points): 25 s on 16 vCPUs (Intel Xeon).", "Together these used 12 vCPU-minutes.", "Of these, the runs added for a study of the band edges with spin–orbit coupling (methods run: r²SCAN+SOC) used 6.7 vCPU-minutes.", "A calculation may also rest on runs that weren't added for it."]}}